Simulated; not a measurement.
{"formula": "MnSnVCl6", "space_group": "P-31c", "property": "effective masses", "method": {"name": "r²SCAN+U+rVV10 without spin–orbit coupling or phonons, as the bare bands' conductivity masses, averaged over each edge's carriers at 300 K", "program": "The DFT code and BoltzTraP2 26.3.1"}, "notes": ["A carrier's mass is the harmonic mean over directions.", "The distance to the next band is the least at one k-point, among the states within 0.1 eV of the edge.", "Spin–orbit coupling on its heavy atoms can change the masses markedly.", "The moments are held in their order, which a real crystal may have lost at 300 K. Another order, even of nearly the same energy, can halve or double a heavy mass.", "These masses can depend strongly on the U, and with the same U two codes differed by a quarter in one of our tests. Real carriers in such a crystal may hop as small polarons, which are left out.", "The remaining notes are on the crystal's structure and ground state.", "In our tests on five chlorides and bromides, the gap in r²SCAN with a U was up to 1.5 eV too narrow.", "With spin–orbit coupling a gap in r²SCAN+U+rVV10 is usually too narrow, so it needn't be nearer the real one than the gap without.", "r²SCAN+U+rVV10 can choose the wrong magnetic order, or give one to a crystal that really has none."], "caution": "Some of these results are doubtful; see the notes after them.", "structure": {"cell": {"a": 6.471, "c": 12.145}, "sites": [["Mn", "2c", "1/3", "2/3", 0.25], ["Sn", "2b", 0, 0, 0], ["V", "2d", "2/3", "1/3", 0.25], ["Cl", "12i", 0.0047, 0.3638, 0.6332]], "relaxed_in": "r²SCAN+U+rVV10 (U = 1.7 eV on Mn and 1 eV on V)", "starting_structure": "a calculated one from the Alexandria database"}, "values": {"electron_mass_mₑ": 1.1, "electron_masses_by_direction_mₑ": {"in the ab plane": 1.3, "along c": 0.88}, "electron_density_of_states_mass_mₑ": 1.7, "effective_density_of_conduction_states_at_300_K_per_cm3": 5.8e+19, "conduction_bottom_at": "H", "distance_to_the_next_conduction_band_of_its_spin_eV": 0.26, "hole_mass_mₑ": 13, "hole_masses_by_direction_mₑ": {"in the ab plane": 9.5, "along c": 37}, "hole_density_of_states_mass_mₑ": 11, "effective_density_of_valence_states_at_300_K_per_cm3": 9.3e+20, "valence_top_at": "K", "distance_to_the_next_valence_band_of_its_spin_eV": 0.0}, "ground_state": {"method": "r²SCAN+U+rVV10", "program": "dft", "energy_above_hull_meV_per_atom": 29, "magnetic_order": "antiferromagnetic"}, "notes_on_the_results": {"on_the_method": {"known_error": "We have no test on magnets or on bands as narrow as its holes', whose masses depend strongly on the functional and the U, and whose real carriers often hop as small polarons."}}, "run_times": {"this_property": ["r²SCAN+U+rVV10 single point with band energies, 6 runs (18 atoms, 108 k-points, spin-polarised): from 14 s (bands at 24 k-points) to 3.8 min (bands at 320 k-points) on 16 vCPUs, summing to 8.6 min.", "BoltzTraP2, band interpolation and Boltzmann transport (18 atoms, 12 bands, 373 irreducible k-points): 4 s on 4 vCPUs (AMD EPYC).", "Together these used 2.3 vCPU-hours."]}}